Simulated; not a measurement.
{"formula": "V4AlC3", "space_group": "P6_3/mmc", "property": "phonon spectrum", "method": {"name": "harmonic phonons by finite displacements in r²SCAN", "program": "The DFT code for the forces and phonopy 4.13 for the interpolation, with our own scripts for the force constants and sums", "known_error": "In our tests on crystals that r²SCAN makes metals without moments, the entropy at 298 K was typically 2% from the measured one and at worst 13% too low (13 crystals), the highest optical frequency at Γ, without any longitudinal shift, typically 4% and at worst 14% (14), and the zone's boundary wasn't tested."}, "notes": ["The force constants are from frozen waves at 8 distinct wavevectors, on a superlattice that is at least 11 Å across. The softest waves were calculated again with more k-points.", "The electrons are smeared by 0.15 eV, which weakens any anomaly that comes from the Fermi surface.", "The sums over the modes are given whether or not the crystal survives to each temperature, and leave out anharmonicity, thermal expansion and the electrons' part.", "The k-points can move a metal's low modes far: in our tests a denser mesh raised one by half in one metal, and made a large imaginary one real in another.", "An instability that the Fermi surface causes between the calculated wavevectors could be missed, as could a weak one to a uniform strain.", "The Debye temperature is that of a Debye spectrum with the same mean frequency, and can lie far from the usual one, which rests on the sound waves.", "The dispersion's lines are in the reciprocal axes of the conventional cell, and run from Γ up to the wave that doubles the primitive cell. A point with * is interpolated, which is least sure for the lowest branches, and can make a real mode imaginary."], "structure": {"cell": {"a": 2.907, "c": 22.715}, "sites": [["V", "4e", 0, 0, 0.1545], ["V", "4f", "1/3", "2/3", 0.0543], ["Al", "2c", "1/3", "2/3", 0.25], ["C", "2a", 0, 0, 0], ["C", "4f", "1/3", "2/3", 0.6078]], "relaxed_in": "r²SCAN", "starting_structure": "a calculated one from the Materials Project"}, "values": {"has_imaginary_modes": false, "highest_frequency_cm-1": 753, "optical_frequencies_at_gamma_cm-1": [70, 70, 102, 102, 106, 142, 142, 164, 168, 168, 185, 185, 225, 225, 229, 229, 229, 239, 239, 240, 240, 287, 330, 352, 382, 387, 399, 533, 533, 534, 534, 630, 630, 660, 660, 661, 661, 664, 664, 665, 665, 687, 687, 735, 735], "frequencies_at_zone_boundary_cm-1": {"A": [42, 42, 42, 42, 64, 64, 124, 124, 124, 124, 178, 178, 178, 178, 199, 199, 227, 227, 227, 227, 240, 240, 240, 240, 309, 309, 368, 368, 395, 395, 534, 534, 534, 534, 630, 630, 661, 661, 661, 661, 665, 665, 665, 665, 687, 687, 735, 735], "M": [195, 195, 226, 227, 246, 250, 251, 253, 264, 265, 267, 271, 272, 272, 273, 277, 279, 279, 321, 321, 325, 328, 337, 344, 349, 355, 367, 370, 384, 385, 567, 567, 627, 628, 645, 646, 648, 648, 669, 669, 670, 671, 673, 674, 730, 730, 753, 753], "L": [195, 195, 226, 226, 247, 247, 252, 252, 267, 267, 267, 267, 269, 269, 276, 276, 280, 280, 321, 321, 327, 327, 339, 339, 353, 353, 369, 369, 385, 385, 567, 567, 627, 627, 646, 646, 648, 648, 669, 669, 671, 671, 674, 674, 730, 730, 753, 753]}, "dispersion_cm-1": {"(ζ, 0, 0)": {"ζ = 0": [0, 0, 0, 70, 70, 102, 102, 106, 142, 142, 164, 167, 167, 185, 185, 225, 225, 229, 229, 229, 239, 239, 240, 240, 287, 330, 352, 382, 387, 399, 533, 533, 534, 534, 630, 631, 660, 660, 661, 661, 664, 664, 665, 665, 687, 687, 735, 735], "ζ = 1/4": [163, 164, 168, 172, 187, 195, 201, 202, 202, 214, 241, 249, 254, 255, 257, 257, 260, 264, 269, 286, 287, 296, 296, 309, 325, 340, 346, 359, 359, 364, 556, 556, 615, 615, 631, 631, 670, 670, 671, 672, 673, 674, 685, 686, 699, 699, 720, 721], "ζ = 1/2": [195, 195, 226, 227, 246, 250, 251, 253, 264, 265, 267, 271, 272, 272, 273, 277, 279, 279, 321, 321, 325, 328, 337, 344, 349, 355, 367, 370, 384, 385, 567, 567, 627, 628, 645, 646, 648, 648, 669, 669, 670, 671, 673, 674, 730, 730, 753, 753]}, "(ζ, ζ, 0)": {"ζ = 0": [0, 0, 0, 70, 70, 102, 102, 106, 142, 142, 164, 167, 167, 185, 185, 225, 225, 229, 229, 229, 239, 239, 240, 240, 287, 330, 352, 382, 387, 399, 533, 533, 534, 534, 630, 631, 660, 660, 661, 661, 664, 664, 665, 665, 687, 687, 735, 735], "ζ = 1/3*": [228, 231, 244, 244, 247, 247, 283, 288, 288, 289, 289, 296, 303, 303, 304, 304, 305, 314, 314, 323, 332, 346, 348, 348, 349, 349, 351, 352, 352, 357, 628, 629, 630, 630, 630, 630, 639, 639, 640, 640, 719, 721, 722, 722, 728, 728, 728, 728], "ζ = 1/2": [195, 195, 226, 227, 246, 250, 251, 253, 264, 265, 267, 271, 272, 272, 273, 277, 279, 279, 321, 321, 325, 328, 337, 344, 349, 355, 367, 370, 384, 385, 567, 567, 627, 628, 645, 646, 648, 648, 669, 669, 670, 671, 673, 674, 730, 730, 753, 753]}, "(0, 0, ζ)": {"ζ = 0": [0, 0, 0, 70, 70, 102, 102, 106, 142, 142, 164, 167, 167, 185, 185, 225, 225, 229, 229, 229, 239, 239, 240, 240, 287, 330, 352, 382, 387, 399, 533, 533, 534, 534, 630, 631, 660, 660, 661, 661, 664, 664, 665, 665, 687, 687, 735, 735], "ζ = 1/4*": [21, 21, 32, 61, 61, 91, 110, 110, 136, 136, 171, 171, 177, 183, 183, 220, 225, 225, 228, 228, 239, 239, 240, 240, 294, 323, 358, 376, 391, 398, 533, 533, 534, 534, 630, 630, 660, 660, 661, 661, 664, 664, 665, 665, 687, 687, 735, 735], "ζ = 1/2": [42, 42, 42, 42, 64, 64, 124, 124, 124, 124, 178, 178, 178, 178, 199, 199, 227, 227, 227, 227, 240, 240, 240, 240, 309, 309, 368, 368, 395, 395, 534, 534, 534, 534, 630, 630, 661, 661, 661, 661, 665, 665, 665, 665, 687, 687, 735, 735]}}, "density_of_states": {"bin_width_cm-1": 40, "percent_of_modes": [0, 0, 1, 2, 5, 9, 17, 12, 13, 4, 0, 0, 0, 1, 3, 8, 13, 7, 6]}, "mean_frequency_cm-1": 420, "mean_frequency_by_element_cm-1": {"V": 293, "Al": 267, "C": 641}, "debye_temperature_of_the_mean_frequency_K": 806, "widest_gap_cm-1": 134, "branch_groups": [{"branches": 30, "range_cm-1": [0, 399], "kinetic_energy_percent": {"V": 77, "Al": 20}}, {"branches": 18, "range_cm-1": [533, 753], "kinetic_energy_percent": {"C": 95}}], "zero_point_energy_meV_per_atom": 78.2, "vibrational_free_energy_meV_per_atom": {"50 K": 78, "100 K": 78, "200 K": 72, "298 K": 61, "600 K": -9, "1000 K": -155}, "vibrational_entropy_J_per_K_mol_atoms": {"50 K": 0.2, "100 K": 2.0, "200 K": 8.3, "298 K": 14.5, "600 K": 28.8, "1000 K": 40.8}, "isochoric_heat_capacity_J_per_K_mol_atoms": {"50 K": 0.8, "100 K": 5.3, "200 K": 13.2, "298 K": 17.7, "600 K": 22.6, "1000 K": 24.1}, "isochoric_specific_heat_at_298_K_J_per_g_K": 0.53, "mean_on_site_force_constant_N_per_m": {"V": 284, "Al": 120, "C": 299}, "rms_displacement_along_one_axis_at_298_K_Å": {"V": 0.05, "Al": 0.072, "C": 0.056}, "rms_displacement_along_one_axis_at_0_K_Å": {"V": 0.035, "Al": 0.05, "C": 0.049}, "rms_displacement_by_axis_at_298_K_Å": {"V": {"c": 0.051, "perpendicular to c": 0.05}, "Al": {"c": 0.06, "perpendicular to c": 0.077}, "C": {"c": 0.058, "perpendicular to c": 0.055}}}, "ground_state": {"method": "r²SCAN", "program": "dft", "energy_above_hull_meV_per_atom": 13, "magnetic_order": "none"}, "notes_on_the_results": {"notes": ["The zone's boundary is listed only where a wave doubles the cell. The softest mode there has 78% of its kinetic energy on V and 14% on C, and moves the atoms mostly perpendicular to c."]}, "run_times": {"this_property": ["r²SCAN single point, 66 runs: from 10 s (16 atoms, 1,600 k-points) to 29 min (64 atoms, 400 k-points) on 16 vCPUs, summing to 7.2 h.", "phonopy, phonon spectrum and thermal properties from given force constants (16 atoms): 3 s on 4 vCPUs (Intel Xeon).", "phonopy, phonon density of states from given force constants (16 atoms): 2 s on 4 vCPUs (Intel Xeon).", "phonopy, phonon dispersion from given force constants (16 atoms): 1 s on 4 vCPUs (Intel Xeon).", "Together these used 115 vCPU-hours."]}}